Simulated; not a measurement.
{"formula": "FeP2O7", "space_group": "P2_1", "property": "effective masses", "method": {"name": "r²SCAN+U without spin–orbit coupling or phonons, as the bare bands' conductivity masses, averaged over each edge's carriers at 300 K", "program": "The DFT code and BoltzTraP2 26.3.1"}, "notes": ["A carrier's mass is the harmonic mean over directions.", "The distance to the next band is the least at one k-point, among the states within 0.1 eV of the edge.", "The moments are held in their order, which a real crystal may have lost at 300 K. Another order, even of nearly the same energy, can halve or double a heavy mass.", "These masses can depend strongly on the U, and with the same U two codes differed by a quarter in one of our tests. Real carriers in such a crystal may hop as small polarons, which are left out.", "Coordinates of k are in the reciprocal axes of the conventional cell.", "The remaining notes are on the crystal's structure and ground state.", "In our tests on oxides, the gap in r²SCAN with a U missed measured ones by 0.5 eV on average, and was about as often too wide as too narrow.", "r²SCAN+U can choose the wrong magnetic order, or give one to a crystal that really has none."], "caution": "Some of these results are doubtful; see the notes after them.", "values": {"electron_mass_mₑ": 3.5, "electron_masses_by_direction_mₑ": {"at 22° from [10−1]": 2.4, "along b": 3.4, "at 3° from [101]": 6.5}, "electron_density_of_states_mass_mₑ": 5.6, "effective_density_of_conduction_states_at_300_K_per_cm3": 3.3e+20, "conduction_bottom_at": "zone-boundary point k = (0.5, 0, −0.5)", "distance_to_the_next_conduction_band_of_its_spin_eV": 2.77, "hole_mass_mₑ": 3.9, "hole_masses_by_direction_mₑ": {"at 8° from a": 2.1, "along b": 5.3, "at 8° from the normal to the ab plane": 8.6}, "hole_density_of_states_mass_mₑ": 5.0, "effective_density_of_valence_states_at_300_K_per_cm3": 2.8e+20, "valence_top_at": "zone-boundary point k = (0, 0, 0.5)", "distance_to_the_next_valence_band_of_its_spin_eV": 0.12}, "structure": {"cell": {"a": 4.979, "b": 8.231, "c": 6.852, "beta": 104.73}, "sites": [["Fe", "2a", 0.2161, 0, 0.2325], ["P", "2a", 0.2598, 0.7398, 0.6143], ["P", "2a", 0.3719, 0.3139, -0.0002], ["O", "2a", 0.0234, 0.6719, 0.6931], ["O", "2a", 0.1321, 0.4335, 0.966], ["O", "2a", 0.1464, 0.8441, 0.4321], ["O", "2a", 0.2809, 0.14, 0.0094], ["O", "2a", 0.4346, 0.8601, 0.7828], ["O", "2a", 0.4506, 0.6033, 0.583], ["O", "2a", 0.464, 0.8362, 0.1566]], "relaxed_in": "r²SCAN+U (U = 2.5 eV on Fe)", "starting_structure": "a calculated one from the Alexandria database"}, "ground_state": {"method": "r²SCAN+U", "program": "dft", "energy_above_hull_meV_per_atom": 96, "magnetic_order": "antiferromagnetic"}, "notes_on_the_results": {"notes": ["The gap of these bands, 0.23 eV, is well under HSE06's, 0.58, but HSE06 can overstate the gaps of such compounds, so either may be the nearer.", "The real crystal may be a metal, without these band edges."], "on_the_method": {"known_error": "We have no test on magnets or on bands as narrow as its electrons' and holes', whose masses depend strongly on the functional and the U, and whose real carriers often hop as small polarons."}}, "run_times": {"this_property": ["r²SCAN+U single point with band energies, 5 runs (20 atoms, 144 k-points, spin-polarised): from 64 s (bands at 264 k-points) to 2.2 min (bands at 320 k-points) on 16 vCPUs (AMD EPYC), summing to 6.8 min.", "BoltzTraP2, band interpolation and Boltzmann transport (20 atoms, 10 bands, 624 irreducible k-points): 13 s on 4 vCPUs (AMD EPYC).", "Together these used 1.8 vCPU-hours."]}}